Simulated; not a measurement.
{"formula": "BaCu2Bi2", "space_group": "P4/nmm", "property": "plasma frequency and Fermi velocity", "method": {"name": "r²SCAN+rVV10", "program": "The DFT code and BoltzTraP2 26.3.1", "known_error": "In our tests on 28 metals, its plasma frequencies missed the measured ones by 13% in the median and were mostly too high, most of all in the magnets Fe and FeSn, at 1.7 and 2.6 times the measured."}, "notes": ["BoltzTraP2 interpolated the bands from 544 irreducible k-points. The sums over the Fermi surface are at 300 K, without spin–orbit coupling. The plasma frequency is Drude's, unscreened. All electrons are taken to have one mean free path λ, which isn't calculated. Correlations that make electrons heavier are left out."], "caution": "The crystal's structure or ground state is in some doubt; see the notes after the results.", "structure": {"origin_choice": 2, "cell": {"a": 4.81, "c": 10.871}, "sites": [["Ba", "2c", 0.25, 0.25, 0.2371], ["Cu", "2a", 0.75, 0.25, 0], ["Cu", "2c", 0.25, 0.25, 0.6288], ["Bi", "2b", 0.75, 0.25, 0.5], ["Bi", "2c", 0.25, 0.25, 0.8753]], "relaxed_in": "r²SCAN+rVV10", "starting_structure": "a calculated one from the Open Quantum Materials Database"}, "values": {"plasma_frequency_eV": 4.39, "rms_fermi_velocity_1e5_m_per_s": 7.67, "resistivity_times_mean_free_path_1e-16_ohm_m2": 21.2, "lowest_plasma_frequency_eV": 2.21, "highest_plasma_frequency_eV": 5.14, "resistivity_times_mean_free_path_along_best_axis_1e-16_ohm_m2": 15.9, "resistivity_times_mean_free_path_along_worst_axis_1e-16_ohm_m2": 62.9}, "ground_state": {"method": "r²SCAN+rVV10", "program": "dft", "energy_above_hull_meV_per_atom": 92, "magnetic_order": "none"}, "notes_on_the_results": {"notes": ["The plasma frequency is 5.14 eV in the ab plane and 2.21 along c, with a root mean square of 4.39. On their own k-mesh, these sums have 0.32 states per eV and atom at the Fermi level.", "The resistivity times λ is 15.9 × 10⁻¹⁶ Ω m² in the ab plane and 62.9 along c, with a harmonic mean of 21.2.", "The remaining notes are on the crystal's structure and ground state.", "Learned potentials relaxed some other structures of this formula and put them higher, and DFT didn't calculate them, so one may still be lower."]}, "run_times": {"this_property": ["r²SCAN+rVV10 single point with band energies, 7 runs (10 atoms, 192 k-points): from 7 s (bands at 40 k-points) to 29 s (bands at 320 k-points) on 16 vCPUs (AMD EPYC), summing to 2.2 min.", "BoltzTraP2, band interpolation and Boltzmann transport, 4 runs (10 atoms, 6 bands): from 6 s (216 irreducible k-points) to 12 s (544 irreducible k-points) on 4 vCPUs (AMD EPYC), summing to 36 s.", "Together these used 38 vCPU-minutes."]}}